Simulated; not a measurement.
{"formula": "Ag3InCl7", "space_group": "Cm", "property": "relaxed structure and formation energy", "method": {"name": "r²SCAN+rVV10", "program": "dft"}, "notes": ["A learned potential took the relaxation's first steps, and DFT finished it. No distortion of lower symmetry was looked for, except any that an order of spins or orbitals brings, so the crystal may be unstable against one.", "The hull is built from a list of measured and predicted phases of these elements, in the same method. Most of those were relaxed by a learned potential and then loosely by DFT, which in a few left the potential's cell as it was.", "In our tests the cohesive energies of 22 transition metals missed by 0.4 eV per atom on average, and a compound carries its elements' errors in proportion.", "The states at the Fermi level are averaged over about 0.1 eV.", "A label such as Ag1 counts that element's sites, in the structure's order.", "The formation energy is relative to fcc Ag, fcc In and Cl₂ molecules."], "caution": "Some of these results are doubtful; see the notes after them.", "values": {"formation_energy_eV_per_atom": -0.885, "energy_above_hull_meV_per_atom": 66, "cohesive_energy_eV_per_atom": 2.82, "band_gap_eV": 0.0, "states_at_fermi_level_per_eV_per_atom": 0.38, "unenhanced_sommerfeld_coefficient_mJ_per_K2_per_mol_of_atoms": 0.9, "density_g_per_cm3": 4.1, "volume_Å3_per_atom": 25.28, "magnetic_order": "none", "dimensions_of_bonding": 3, "is_polar": true, "nearest_neighbours_Å": {"In–Cl": 2.43, "Ag–Cl": 2.51}, "neighbours": {"Ag1": "5 Cl at 2.61 to 2.74 Å [distorted AgCl₅ square pyramid]", "Ag2": "6 Cl (4 at 2.51 to 2.58 and 2 at 2.94 to 3.14 Å)", "In": "6 Cl at 2.43 to 2.78 Å [InCl₆ octahedron, uneven bonds, angles 80 to 99°]", "Cl1": "1 In at 2.50 Å and 3 Ag (1 at 2.74 and 2 at 2.94 Å)", "Cl2": "3 Ag (2 at 2.58 and 1 at 2.73 Å) and 1 In at 2.78 Å", "Cl3": "3 Ag (2 at 2.51 and 1 at 2.61 Å)", "Cl4": "2 Ag at 2.52 and 2.54 Å and 1 In at 2.57 Å", "Cl5": "1 In at 2.43 Å and 2 Ag at 2.67 and 3.14 Å"}, "shortest_distances_of_other_pairs_Å": {"Ag–In": 3.85}, "lowest_mixture_of_other_formulas": [{"formula": "Ag3Cl4", "space_group": "P-1", "share_of_atoms": 0.636, "formation_energy_eV_per_atom": -0.66, "structure_is_by_analogy": true}, {"formula": "InCl3", "space_group": "C2/m", "share_of_atoms": 0.364, "formation_energy_eV_per_atom": -1.461, "structure_is_by_analogy": true}], "energy_above_that_mixture_meV_per_atom": 66}, "structure": {"cell": {"a": 9.96, "b": 8.562, "c": 7.244, "beta": 115.8}, "sites": [["Ag", "2a", 0, 0, 0], ["Ag", "4b", 0.1116, 0.2385, 0.5543], ["In", "2a", 0.4717, 0, 0.867], ["Cl", "2a", 0.2244, 0, 0.8776], ["Cl", "2a", 0.7016, 0, 0.7465], ["Cl", "2a", 0.986, 0, 0.3513], ["Cl", "4b", 0.3708, 0.2009, 0.5745], ["Cl", "4b", 0.5906, 0.2073, 0.1131]], "relaxed_in": "r²SCAN+rVV10", "before_relaxation": {"source": "a calculated one from the Alexandria database", "space_group": "Cm", "cell": {"a": 10.431, "b": 8.47, "c": 7.938, "beta": 114.59}, "sites": [["Ag", "2a", 0, 0, 0], ["Ag", "4b", 0.0296, 0.2337, 0.4998], ["In", "2a", 0.3861, 0, 0.7701], ["Cl", "2a", 0.1457, 0, 0.79], ["Cl", "2a", 0.5985, 0, 0.6688], ["Cl", "2a", 0.9378, 0, 0.2845], ["Cl", "4b", 0.2876, 0.2135, 0.5144], ["Cl", "4b", 0.4997, 0.2013, 0.0185]]}}, "notes_on_the_results": {"notes": ["The crystal's relaxation moved far from the starting structure.", "Through its 5 Cl, Ag1 shares edges with 2 Ag, and corners with 4 Ag (Ag–Cl–Ag 100 to 113°) and 4 In. Through its 6 Cl, Ag2 shares edges with 2 Ag and 2 In, and corners with 5 Ag (Ag–Cl–Ag 100 to 160°) and 1 In. Through its 6 Cl, In shares edges with 4 Ag, and corners with 6 Ag.", "No lower state came from starting with parallel or opposed spins. The first, coarse run had moments, which died in the relaxation.", "Its Fermi level lies about 0.5 eV below a gap of about 1.9 eV, with 1 hole between them for every 11 atoms.", "By the formula's charges, there are holes on its Ag or its anions, which r²SCAN+rVV10 may spread too far. So the real crystal may have moments or a gap, as most other salts with such holes do in our calculations."], "on_the_method": {"known_error": "On compounds with a large volume per atom in our tests, it missed measured formation enthalpies by 0.06 eV per atom and volumes by 1.7% on average. Its competing phases and elements may have used any of our builds. Put on one zero, their energies agreed within 0.13 meV per atom in nine of ten, but about one magnetic run in fifty ended in another state."}}, "run_times": {"relaxation_and_ground_state": ["The learned potential PET-MAD, first guess at the structure, which DFT may not use (11 atoms): 17 s on 4 vCPUs (AMD EPYC).", "r²SCAN+rVV10 single point, 5 runs (11 atoms): from 21 s (72 k-points, light settings) to 35 s (36 k-points, spin-polarised) on 4 vCPUs (Intel Xeon), summing to 2.1 min.", "r²SCAN+rVV10 single point, 14 runs: from 5 s (11 atoms, 75 k-points, spin-polarised, light settings) to 34 s (22 atoms, 36 k-points, spin-polarised, light settings) on 16 vCPUs, summing to 4.0 min.", "r²SCAN+rVV10 relaxation, 2 runs (11 atoms, 147 k-points, spin-polarised): 67 s (14 steps) and 81 s (16 steps) on 16 vCPUs (Intel Xeon).", "r²SCAN+rVV10 single point with band energies (11 atoms, 175 k-points, bands at 222 k-points): 21 s on 16 vCPUs (Intel Xeon).", "Together these used 2.0 vCPU-hours."]}}